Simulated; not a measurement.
{"formula": "BaMgSe2", "space_group": "Cmcm", "property": "phonon spectrum", "method": {"name": "harmonic phonons by finite displacements in r²SCAN+rVV10", "program": "Our DFT code for the forces and phonopy 4.13 for the interpolation, with our own scripts for the force constants and sums", "known_error": "In our tests of r²SCAN, 11 of 136 crystals with a measured structure had an imaginary mode, and in 7 crystals whose lowest mode was at 20i to 73i cm⁻¹, VASP's lay within 9 cm⁻¹ of it."}, "notes": ["The force constants are from frozen waves at 6 distinct wavevectors, on a superlattice that is at least 8 Å across.", "The LO–TO splitting is from Born charges and ε∞ found by perturbation theory in our DFT code with r²SCAN.", "The optical frequencies at Γ are without the shift of the longitudinal modes.", "The zone's boundary is listed only where a wave doubles the cell.", "The dispersion's lines are in the reciprocal axes of the conventional cell, and run from Γ up to the wave that doubles the primitive cell. A point with * is interpolated, which is least sure for the lowest branches, and can make a real mode imaginary. At ζ = 0 the longitudinal modes have their shift for that direction. On a superlattice under 10 Å across, a low mode with * can be off by half or more, as one was in our test of HfVGe.", "A negative frequency is an imaginary one.", "Wavevectors q are in the reciprocal axes of the conventional cell. After ≡ comes the shortest equivalent one.", "The remaining notes are on the crystal's structure and ground state.", "The gap in r²SCAN+rVV10 is typically 20 to 30% too narrow, by our tests."], "caution": "Some of these results are doubtful; see the notes after them.", "structure": {"cell": {"a": 4.306, "b": 14.663, "c": 7.44}, "sites": [["Ba", "4c", 0, 0.3818, 0.25], ["Mg", "4c", 0, 0.1177, 0.25], ["Se", "4a", 0, 0, 0], ["Se", "4c", 0, 0.7117, 0.25]], "relaxed_in": "r²SCAN+rVV10", "starting_structure": "a calculated one, made by putting other elements into a structure from the Materials Project or the Crystallography Open Database and relaxing it with the learned potential PET-OMat"}, "values": {"has_imaginary_modes": true, "most_imaginary_frequency_cm-1": -34, "most_imaginary_at": "Γ", "highest_frequency_cm-1": 352, "optical_frequencies_at_gamma_cm-1": [-34, 51, 73, 80, 80, 83, 88, 95, 98, 109, 110, 111, 132, 143, 180, 257, 269, 274, 279, 322, 323], "highest_longitudinal_frequency_at_gamma_cm-1": 352, "frequencies_at_zone_boundary_cm-1": {"q = (1, 0, 0) ≡ (0, 1, 0)": [-25, -12, 43, 50, 62, 64, 73, 81, 83, 84, 90, 97, 99, 110, 111, 148, 151, 185, 260, 269, 276, 278, 327, 347], "q = (1/2, 1/2, 0)": [-7, 33, 59, 65, 65, 78, 81, 86, 101, 102, 104, 110, 112, 134, 134, 139, 164, 197, 256, 270, 283, 294, 302, 305], "q = (0, 0, 1/2)": [30, 30, 46, 46, 46, 46, 78, 78, 92, 92, 102, 102, 113, 113, 134, 134, 154, 154, 277, 277, 279, 279, 320, 320], "q = (1, 0, 1/2) ≡ (0, 1, 1/2)": [35, 35, 53, 53, 58, 58, 80, 80, 84, 84, 105, 105, 110, 110, 133, 133, 151, 151, 277, 277, 277, 277, 320, 320], "q = (1/2, 1/2, 1/2)": [39, 39, 48, 48, 75, 75, 92, 92, 102, 102, 113, 113, 125, 125, 134, 134, 175, 175, 270, 270, 290, 290, 297, 297]}, "dispersion_cm-1": {"(ζ, 0, 0)": {"ζ = 0": [-34, 0, 0, 0, 51, 73, 80, 80, 83, 88, 95, 98, 109, 111, 132, 137, 143, 180, 257, 269, 279, 315, 322, 323], "ζ = 1/4*": [-14, 35, 44, 56, 71, 72, 85, 87, 91, 99, 102, 105, 106, 121, 123, 138, 151, 184, 256, 270, 286, 300, 313, 316], "ζ = 1/2*": [-3, 32, 61, 63, 66, 77, 82, 87, 96, 101, 108, 110, 117, 126, 137, 139, 164, 197, 256, 270, 283, 294, 302, 305], "ζ = 3/4*": [-13, 20, 47, 51, 63, 66, 69, 94, 97, 100, 106, 109, 117, 124, 135, 138, 142, 183, 258, 269, 277, 293, 313, 324], "ζ = 1": [-25, -12, 43, 50, 62, 64, 73, 81, 83, 84, 90, 97, 99, 110, 111, 148, 151, 185, 260, 269, 276, 278, 327, 347]}, "(0, ζ, 0)": {"ζ = 0": [-34, 0, 0, 0, 51, 73, 80, 80, 83, 88, 95, 98, 110, 111, 126, 132, 153, 191, 257, 269, 274, 279, 323, 352], "ζ = 1/4*": [-33, -6, 17, 24, 51, 71, 77, 78, 83, 90, 96, 96, 110, 111, 123, 135, 153, 191, 257, 269, 275, 279, 323, 352], "ζ = 1/2*": [-30, -10, 32, 47, 48, 67, 71, 75, 83, 91, 94, 98, 110, 111, 115, 140, 153, 189, 258, 269, 275, 279, 325, 350], "ζ = 3/4*": [-27, -12, 45, 45, 64, 65, 68, 73, 83, 85, 96, 99, 104, 110, 111, 145, 152, 186, 260, 269, 276, 279, 326, 348], "ζ = 1": [-25, -12, 43, 50, 62, 64, 73, 81, 83, 84, 90, 97, 99, 110, 111, 148, 151, 185, 260, 269, 276, 278, 327, 347]}, "(0, 0, ζ)": {"ζ = 0": [0, 0, 0, 31, 51, 73, 80, 80, 83, 88, 97, 98, 109, 110, 132, 133, 143, 180, 257, 274, 279, 301, 322, 323], "ζ = 1/8*": [-3, 12, 19, 35, 52, 70, 76, 79, 86, 88, 98, 101, 109, 110, 132, 134, 142, 178, 259, 275, 279, 299, 322, 322], "ζ = 1/4*": [7, 24, 31, 42, 52, 63, 71, 79, 89, 90, 98, 107, 108, 111, 132, 138, 140, 173, 263, 275, 279, 295, 321, 321], "ζ = 3/8*": [18, 35, 39, 40, 50, 55, 73, 79, 90, 92, 99, 105, 111, 113, 132, 137, 145, 164, 270, 276, 278, 287, 321, 321], "ζ = 1/2": [30, 30, 46, 46, 46, 46, 78, 78, 92, 92, 102, 102, 113, 113, 134, 134, 154, 154, 277, 277, 279, 279, 320, 320]}}, "density_of_states": {"bin_width_cm-1": 20, "percent_of_modes": [1, 7, 9, 11, 12, 16, 11, 4, 3, 2, 0, 0, 1, 8, 8, 6, 2, 0], "percent_imaginary": 0.8}, "mean_frequency_cm-1": null, "zero_point_energy_meV_per_atom": null, "vibrational_entropy_J_per_K_mol_atoms": null, "isochoric_heat_capacity_J_per_K_mol_atoms": null}, "ground_state": {"method": "r²SCAN+rVV10", "program": "our DFT code", "energy_above_hull_meV_per_atom": 28, "magnetic_order": "none"}, "notes_on_the_results": {"notes": ["There are imaginary modes at 3 of the 6 wavevectors that were calculated. The lowest calculated mode is 34i cm⁻¹ at Γ. It has 76% of its kinetic energy on Se and 24% on Ba, and moves the atoms mostly along c. Se moves furthest. So the crystal would distort at 0 K, unless zero-point motion prevents it. Heat can make such a structure stable, which harmonic phonons can't show.", "The sums over the modes don't count as values, since they need every mode to be real. With every imaginary mode, which is 0.8% of all, taken as a real one of the same size, the sums over the zone give a mean frequency of 143 cm⁻¹, a zero-point energy of 26.5 meV per atom, and at 298 K an entropy of 40.9 and a heat capacity of 23.6 J/(K·mol of atoms). The lowest gap in the spectrum runs from 197 to 255 cm⁻¹."]}, "run_times": {"this_property": ["Our DFT code, r²SCAN+rVV10 single point, 39 runs: from 9 s (8 atoms, 128 k-points) to 24 s (16 atoms, 64 k-points) on 16 vCPUs (AMD EPYC), summing to 10 min.", "Our DFT code, r²SCAN DFPT permittivity and Born charges with their ground state (8 atoms, 60 k-points, further k-points of its own for the field's response): 19 s on 16 vCPUs (AMD EPYC).", "phonopy, phonon spectrum and thermal properties from given force constants (8 atoms): 2 s on 4 vCPUs (AMD EPYC).", "phonopy, phonon density of states from given force constants (8 atoms): 1 s on 4 vCPUs (AMD EPYC).", "phonopy, phonon dispersion from given force constants (8 atoms): 2 s on 4 vCPUs (AMD EPYC).", "Together these used 2.8 vCPU-hours."]}}